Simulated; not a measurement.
{"formula": "NiAsP", "space_group": "P2_13", "property": "optical response and colour of a metal", "method": {"name": "r²SCAN", "program": "dft", "known_error": "In our tests on 21 metals, its reflectance near 633 nm missed the measured one by 4 percentage points in the median, but by 19 to 28 in copper, TiN and AuAl₂, and in an earlier test by 38 in VN."}, "notes": ["The spectrum is that of independent particles, without local fields or spin–orbit coupling. The free electrons' damping isn't calculated, but taken as 0.1 eV. The transitions between bands are smeared by 0.1 eV, and their lifetimes, which would smooth peaks and dips, are left out.", "A reflectance is a flat surface's at normal incidence, and the colour is that of its mirror reflection in daylight. They and ε are means over polarisations. The film is free-standing and has that mean ε, and the sunlight is AM1.5G. The sphere is far smaller than the wavelength, and a value for a range is a mean over photon energy.", "The lowest plasmon is taken as the first energy at which ε₁ rises through zero with an ε₂ under 2, or under 5 if that zero is sharp. The strongest peak of energy loss can lie far higher. Over 8 eV ε₁ often grazes zero, so the plasmon can be many eV wide, and another zero could have counted. Its energy hasn't been tested against measurement."], "structure": {"cell": {"a": 5.595}, "sites": [["Ni", "4a", 0.0096, 0.0096, 0.0096], ["As", "4a", 0.381, 0.381, 0.381], ["P", "4a", 0.619, 0.619, 0.619]], "relaxed_in": "r²SCAN", "starting_structure": "a calculated one from the Open Quantum Materials Database"}, "values": {"unscreened_plasma_energy_of_free_electrons_eV": 1.64, "lowest_plasmon_eV": 21.1, "interband_onset_eV": null, "reflectance_percent": {"450 nm": 60, "550 nm": 61, "633 nm": 57, "650 nm": 57}, "permittivity_at_633_nm": {"ε1": 22, "ε2": 33}, "interband_ε2": {"0.5 eV": 7.2, "0.75 eV": 12, "1 eV": 20, "1.25 eV": 22, "1.5 eV": 32, "2 eV": 34, "3 eV": 32, "5 eV": 9.2}, "colour_CIELAB": {"L*": 82, "a*": -1, "b*": 0, "C*": 1}, "sunlight_absorbed_by_an_opaque_piece_percent": 43, "daylight_through_a_10_nm_film_percent": 10, "absorption_of_a_small_sphere_in_water_um2_per_um3": {"400 to 700 nm": 6.8, "700 to 1350 nm": 1.9}, "mean_interband_ε2_from_800_to_2500_nm": 19}, "ground_state": {"method": "r²SCAN", "program": "dft", "energy_above_hull_meV_per_atom": 32, "magnetic_order": "none"}, "notes_on_the_results": {"notes": ["The mean ε₁ first rises through zero at 0.24 eV, but with an ε₂ of 22 that is too damped to count as a plasmon. The lowest zero that is sharp, or has little loss, is the plasmon at 21.10 eV.", "Up to 8 eV, the mean ε₂ of the transitions between bands has local peaks of 40 at 2.2 eV and 6.3 at 7.6 eV. It is already over 1 at 0.3 eV, the lowest energy that is looked at, so no onset is given. A clear window, in which it stays under 1 just above the plasmon, is looked for only where the plasmon lies under 5 eV.", "The absorption of a small sphere of it in water has no strong, clear peak between 0.5 and 5 eV, but rises to 58 μm² per μm³ by 5 eV. The sphere's plasmon needs ε₁ near −3.5 and a small ε₂.", "The remaining notes are on the crystal's structure and ground state.", "Another structure of this formula, one from Alexandria in space group P2_1/c, lies 15 meV per atom below the crystal."]}, "run_times": {"this_property": ["r²SCAN single point with independent-particle optics (12 atoms, 432 k-points, 153 bands, k·p interpolation between the k-points): 1.7 min on 4 vCPUs (Intel Xeon)."]}}